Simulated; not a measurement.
{"formula": "In3Ga7", "space_group": "C2/m", "property": "electric field gradients and quadrupole couplings", "method": {"name": "r²SCAN", "program": "dft", "known_error": "In our tests on 74 crystals, 83 quadrupole couplings of various elements lay typically 10% from the measured ones, and within 25% four times in five, though small ones can be far off."}, "notes": ["The gradients are for atoms at rest. Vzz is the tensor's principal value of largest size. A coupling is the size of eQVzz/h, for the isotope's tabulated quadrupole moment Q (Stone, IAEA, INDC(NDS)-0833, 2021). A site's number counts its element's sites in the structure's order.", "Spin–orbit coupling is left out, which can move the gradients at and beside In. In our tests it moved some heavy elements' by next to nothing, and Bi's in Bi₂Se₃ by over half."], "caution": "Some of these results are doubtful; see the notes after them.", "values": {"sites": {"In1": {"Vzz_1e21_V_per_m2": 10.8, "asymmetry": 0.56, "isotope": "115In", "quadrupole_coupling_size_MHz": 202, "highest_NQR_line_MHz": 32.8}, "In2": {"Vzz_1e21_V_per_m2": 4.77, "asymmetry": 0.06, "isotope": "115In", "quadrupole_coupling_size_MHz": 89.0, "highest_NQR_line_MHz": 14.8}, "Ga1": {"Vzz_1e21_V_per_m2": 6.9, "asymmetry": 0.01, "Vzz_axis": "towards a neighbouring In", "isotope": "69Ga", "quadrupole_coupling_size_MHz": 28.5, "highest_NQR_line_MHz": 14.3}, "Ga2": {"Vzz_1e21_V_per_m2": 1.01, "asymmetry": 0.04, "Vzz_axis": "at 88° to its shortest bond (to Ga)", "isotope": "69Ga", "quadrupole_coupling_size_MHz": 4.19, "highest_NQR_line_MHz": 2.09}, "Ga3": {"Vzz_1e21_V_per_m2": -7.32, "asymmetry": 0.89, "Vzz_axis": "along its bonds to Ga and In", "isotope": "69Ga", "quadrupole_coupling_size_MHz": 30.3, "highest_NQR_line_MHz": 17.0}, "Ga4": {"Vzz_1e21_V_per_m2": -4.46, "asymmetry": 0.31, "Vzz_axis": "towards a neighbouring Ga", "isotope": "69Ga", "quadrupole_coupling_size_MHz": 18.4, "highest_NQR_line_MHz": 9.36}}}, "structure": {"cell": {"a": 10.789, "b": 4.7, "c": 8.87, "beta": 109.64}, "sites": [["In", "2a", 0, 0, 0], ["In", "4i", 0.2332, 0, 0.8088], ["Ga", "2c", 0, 0, 0.5], ["Ga", "4i", 0.1931, 0, 0.3518], ["Ga", "4i", 0.411, 0, 0.1285], ["Ga", "4i", 0.4181, 0, 0.5915]], "relaxed_in": "r²SCAN", "starting_structure": "a calculated one from the Alexandria database"}, "ground_state": {"method": "r²SCAN", "program": "dft", "energy_above_hull_meV_per_atom": 91, "magnetic_order": "none"}, "notes_on_the_results": {"notes": ["At Ga2, a coarser mesh of k-points changes the gradient by 9%.", "By Löwdin's projections, Ga1's p orbital along the axis of Vzz holds 0.54 electrons, and the two across it 0.64 each on average; Ga3's p orbital along the axis of Vzz holds 0.72 electrons, and the two across it 0.60 each on average; Ga4's p orbital along the axis of Vzz holds 0.72 electrons, and the two across it 0.64 each on average. These counts move charge from anions to cations, so they compare only between sites with like neighbours, and to about 0.03 electron. In our tests an imbalance of under 0.2 electron followed the gradient poorly.", "At In1 and In2, a coarser mesh of k-points may change the gradient by up to a quarter, or by 0.04 × 10²¹ V/m² where it is small.", "Where the asymmetry is near 1, Vzz's sign and axis say little.", "The remaining notes are on the crystal's structure and ground state.", "Started from a learned potential's guess instead, DFT relaxes the crystal into another form, with space group C2/m and 21.58 Å³ per atom, which is 6 meV per atom lower, and which the energy above the hull doesn't count."]}, "run_times": {"this_property": ["r²SCAN single point with electric field gradients, 2 runs (10 atoms): 28 s (1,029 k-points) and 36 s (1,944 k-points) on 16 vCPUs.", "r²SCAN single point (10 atoms, 480 k-points): 17 s on 16 vCPUs (AMD EPYC).", "Together these used 22 vCPU-minutes."]}}